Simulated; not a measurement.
{"formula": "C8H5Br3FNO", "space_group": "P-1", "property": "band gap", "method": {"name": "HSE06, without phonons or spin–orbit coupling, but for the values that name the coupling", "program": "dft", "known_error": ""}, "notes": ["HSE06's band edges were sought on its k-mesh, at points where the ground state's bands lie at or near their edges, and where its own levels pointed to a narrower gap. So a place that symmetry doesn't fix is usually taken from those bands, and is only rough.", "Coordinates of k are in the reciprocal axes of the conventional cell."], "structure": {"cell": {"a": 6.144, "b": 8.849, "c": 9.375, "alpha": 84.51, "beta": 91.46, "gamma": 80.8}, "sites": [["C", "2i", 0.0487, 0.0961, 0.2089], ["C", "2i", 0.0621, 0.2599, 0.3944], ["C", "2i", 0.1501, 0.2039, 0.2727], ["C", "2i", 0.1222, 0.7882, 0.5423], ["C", "2i", 0.136, 0.9529, 0.7316], ["C", "2i", 0.2223, 0.8962, 0.608], ["C", "2i", 0.3551, 0.7585, 0.3343], ["C", "2i", 0.3831, 0.6711, 0.1977], ["H", "2i", 0.1147, 0.0508, 0.1125], ["H", "2i", 0.0922, 0.6528, 0.3801], ["H", "2i", 0.2155, 1.0375, 0.7796], ["H", "2i", 0.2945, 0.2452, 0.2304], ["H", "2i", 0.3643, 0.9363, 0.5621], ["O", "2i", 0.4856, 0.8425, 0.3606], ["N", "2i", 0.1876, 0.7257, 0.4158], ["Br", "2i", 0.1089, 0.6175, 0.1221], ["Br", "2i", 0.4064, 0.5164, 0.7456], ["Br", "2i", 0.5017, 0.7993, 0.0492], ["F", "2i", 0.155, 0.3667, 0.4576]], "relaxed_in": "r²SCAN+rVV10", "starting_structure": "a measured one from the Crystallography Open Database"}, "values": {"band_gap_eV": 3.66, "gap_type": "indirect", "valence_top_at": "zone-boundary point k = (0.5, 0, 0)", "conduction_bottom_at": "near k = (0.49, 0.22, −0.19)", "least_direct_gap_eV": 3.7, "least_direct_gap_at": "near k = (0.5, 0.11, −0.14)", "band_gap_with_spin_orbit_eV": 3.66}, "ground_state": {"method": "r²SCAN+rVV10", "program": "dft", "energy_above_hull_meV_per_atom": 301, "band_gap_eV": 2.79, "magnetic_order": "none"}, "notes_on_the_results": {"notes": ["At their nearest, the two edges' k-points lie 0.22 Å⁻¹ apart.", "Spin–orbit coupling doesn't change the gap in r²SCAN on this structure, and so is taken not to change HSE06's.", "The remaining notes are on the crystal's structure and ground state.", "Its volume ends 7% smaller than in the measured structure from which it began. The calculation leaves out thermal and zero-point expansion."]}, "run_times": {"this_property": ["HSE06 single point with band energies (38 atoms, 24 k-points, bands at 6 k-points): 55 s on 32 vCPUs (Intel Xeon).", "r²SCAN single point, 2 runs (38 atoms): 11 s (24 k-points) and 24 s (84 k-points) on 16 vCPUs (Intel Xeon).", "r²SCAN single point with band energies, 3 runs (38 atoms, 24 k-points): from 16 s (bands at 45 k-points) to 40 s (bands at 86 k-points) on 16 vCPUs (Intel Xeon), summing to 83 s.", "r²SCAN+SOC single point with band energies (38 atoms, 24 k-points, with a search for the band edges over many further k-points): 30 s on 16 vCPUs (Intel Xeon).", "Together these used 69 vCPU-minutes.", "Of these, the runs added for a study of the band edges with spin–orbit coupling (methods run: r²SCAN, r²SCAN+SOC) used 39 vCPU-minutes.", "A calculation may also rest on runs that weren't added for it."]}}